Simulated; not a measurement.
{"formula": "Sr2RhSbO6", "space_group": "P2_1/c", "property": "electronic permittivity and Born charges", "method": {"name": "HSE06 perturbation theory, with the ions held, on the structure from r²SCAN", "program": "dft", "known_error": "In our tests of HSE06 on 19 crystals without moments, the electronic permittivity was typically 2% from the measured one, and at worst 35% too low."}, "notes": ["The indices and the reflectance, at normal incidence, hold well below the gap and above the vibrations, and the polarisability is by Clausius and Mossotti's relation. A single permittivity is a mean over directions, and the single index and the reflectance follow from the mean electronic permittivity. The principal indices are listed lowest first, and the birefringence is their spread.", "Tensors have x along a and y in the plane of a and b, and a Born tensor is that of the atom at its site's listed position, with a row for each direction of the field. An element's sites are numbered in the structure's order.", "The structure's stability wasn't tested in HSE06.", "The values leave out spin–orbit coupling."], "caution": "Some of these results are doubtful; see the notes after them.", "structure": {"cell": {"a": 5.649, "b": 5.61, "c": 9.743, "beta": 125.35}, "sites": [["Sr", "4e", 0.2438, 0.0292, 0.7491], ["Rh", "2a", 0, 0, 0], ["Sb", "2d", 0.5, 0, 0.5], ["O", "4e", 0.1867, 0.2125, 0.464], ["O", "4e", 0.253, 0.7211, 0.464], ["O", "4e", 0.3238, 0.0086, 0.255]], "relaxed_in": "r²SCAN", "starting_structure": "a calculated one from the Alexandria database"}, "values": {"electronic_permittivity": 4.88, "refractive_index": 2.21, "principal_refractive_indices": [2.201, 2.207, 2.218], "birefringence": 0.017, "reflectance_below_the_gap": 0.142, "electronic_polarisability_Å3_per_formula_unit": 16.9, "electronic_permittivity_tensor": [[4.92, 0, -0.01], [0, 4.85, 0], [-0.01, 0, 4.87]], "born_charges_e": [{"site": "Sr", "mean": 2.56, "tensor": [[2.61, 0.14, -0.01], [0.17, 2.54, -0.02], [0, -0.04, 2.53]]}, {"site": "Rh", "mean": 2.86, "tensor": [[2.94, 0.18, -0.32], [-0.14, 2.78, -0.04], [0.27, 0.01, 2.86]]}, {"site": "Sb", "mean": 5.84, "tensor": [[5.85, 0.5, 0.8], [-0.49, 5.85, -0.06], [-0.71, -0.14, 5.82]]}, {"site": "O1", "mean": -2.3, "tensor": [[-2.6, 0.99, -0.01], [1.14, -2.73, -0.07], [0.1, -0.11, -1.57]]}, {"site": "O2", "mean": -2.31, "tensor": [[-2.72, -1.11, -0.04], [-1.02, -2.61, -0.05], [0.13, 0.03, -1.59]]}, {"site": "O3", "mean": -2.3, "tensor": [[-1.68, 0.01, -0.18], [0.07, -1.51, -0.02], [-0.01, 0.01, -3.71]]}]}, "ground_state": {"method": "r²SCAN", "program": "dft", "energy_above_hull_meV_per_atom": 19, "magnetic_order": "none"}, "notes_on_the_results": {"notes": ["Where the gap without exact exchange is narrow or closed, as it is here, HSE06's electronic permittivity can be far off.", "The remaining notes are on the crystal's structure and ground state.", "In our tests on compounds of Rh, Ir, Pd, Pt or Au with oxygen or a halogen, so narrow a gap in r²SCAN was typically 45 to 65% narrower than HSE06's, which may itself be too wide."]}, "run_times": {"this_property": ["HSE06 single point (20 atoms, 36 k-points): 57 s on 16 vCPUs (Intel Xeon).", "HSE06 DFPT permittivity and Born charges with their ground state (20 atoms, 36 k-points, further k-points of its own for the field's response): 2.0 min on 32 vCPUs (Intel Xeon).", "Together these used 81 vCPU-minutes."]}}